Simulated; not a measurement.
{"material": "amorphous SiO₂/largely crystalline HfO₂ with an oxide layer of 75% V and 25% Ca", "family": "dipole layers between amorphous silica and largely crystalline hafnia", "design": {"dopant": "Ca", "codopant": "V", "share": 75}, "added_cations_1e14_per_cm2": {"Ca": 1.81, "V": 5.44}, "method": "Learned potentials made this structure. NEP89 quenched the two films, and PET-MAD relaxed them, and then, with every mass set to 25 u, melted the middle of the stack at 5000 K, held it at 3200 K for 4.5 ps, cooled it to 1400 K in 9 ps and then to 100 K, and relaxed it. r²SCAN at 500 eV (PAW, Γ point, dipole correction) then relaxed it for up to 12 steps, towards 0.12 eV/Å. Atoms tagged 0 stayed where the potentials put them, and those tagged 2 moved as one body. The undoped stacks' and crystalline oxides' values were calculated beforehand in the DFT code, with the same PAW files. A threshold shift is the vacuum step of a blank, which is the same stack with a layer of HfO₂, less this stack's.", "check_against_measurements": "This method missed its check: for six elements, differences between mean shifts were 0.32 V off, where 0.25 was allowed and predicting no change gives 0.44. That supports a large change's direction, and not its size. The other quantities are unchecked. No measured shift was compared for Ca. No measured shift was compared for V.", "limits": "There is no silicon channel, gate metal or fixed charge, and the layer was put at the interface by hand. The potentials have no explicit long-range electrostatics. PET-MAD's energies favour large dipoles more than r²SCAN's do, so it probably exaggerates differences between layers. The slab's free faces can set its gap. The melt's height is fixed by an assumed volume for each oxide, which the added thickness mostly repeats.", "note": "This is one small glass. Its step scatters from glass to glass by 0.6 to 1.2 V, depending on the layer, so only the mean of many is a prediction. A state's shares are as the DFT code divides it among the atoms, and another division would give other shares.", "zero_of_the_shifts": "The blank only adds HfO₂ to HfO₂, which should shift nothing, yet its vacuum step lies 0.26 ± 0.05 V from that of the stack with no layer, for an unknown cause. So the zero of these shifts is unsure by about that much, and those from the blank were mostly more negative than the measured ones.", "threshold_shift_of_all_cells_V": {"mean": -0.392, "standard_error": 0.072, "cells": 125, "mean_from_the_stack_with_no_layer": -0.116}, "r2SCAN": {"vacuum_step_hafnia_less_silica_eV": -0.947, "slab_gap_eV": 2.401, "highest_filled_state_shares": {"Si": 0.0, "O": 0.94, "Hf": 0.06, "Ca": 0.0, "V": 0.0}, "lowest_empty_state_shares": {"Si": 0.01, "O": 0.25, "Hf": 0.01, "Ca": 0.0, "V": 0.72}, "threshold_shift_V": 0.326, "largest_force_left_eV_per_angstrom": 0.078, "dopants": {"Ca": {"effective_coordination_number": 5.34, "oxygen_bond_angstrom": 2.386, "share_of_its_oxygens_on_Si": 0.36, "share_of_its_oxygens_on_Hf": 0.45}, "V": {"effective_coordination_number": 3.79, "oxygen_bond_angstrom": 1.721, "share_of_its_oxygens_on_Si": 0.29, "share_of_its_oxygens_on_Hf": 0.46}}, "Si_O_Si_bridges": 41, "oxygens_on_one_Si": 14, "O_O_bonds": 0}, "structure_from_the_learned_potentials": {"cell_angstrom": [10.5, 10.5, 30.0], "elements": "Si O O Si Si O O O O Si O O O Si O Si O Si O O O O Si O Si Si Si Si O O Si O O O Si Si Si Si O O O O Si O O O Si O O O O O O O O Si O O O O O O O O O Si O Si O Si O Si O O O Hf O O Hf O Hf Hf Hf O O Hf Hf O Hf O O O Hf O Hf O O O O O Hf Hf O O Hf O Hf O O O O O O Hf Hf O O Hf O O O O O Hf O Hf O O O Hf O Hf O O O Hf Hf O O Hf O O O O Ca O O V O O V O O O O V O Ca O V O O V O O O O O V", "tags": "0111101011101010110111000111001100110100100001010011111111011110001000012122112121212112222112111121222122111121111221221211222222122112121121211111111111111111111111111", "positions_angstrom": [[6.169, 8.598, 8.578], [1.272, 10.4, 11.351], [9.871, 3.259, 9.641], [10.267, 10.071, 10.83], [9.524, 6.584, 11.842], [3.147, 6.063, 6.819], [3.007, 4.925, 12.889], [7.966, 6.501, 6.076], [5.356, 7.971, 9.828], [8.098, 6.817, 18.404], [0.607, 8.532, 19.023], [3.481, 0.656, 8.239], [8.474, 7.281, 10.817], [1.668, 5.991, 7.509], [0.506, 9.069, 14.452], [1.436, 3.488, 6.21], [4.804, 9.158, 14.877], [2.155, 0.649, 12.492], [7.749, 8.847, 8.77], [0.637, 3.727, 14.294], [5.023, 1.296, 10.249], [5.255, 4.972, 14.096], [9.06, 3.06, 6.556], [9.16, 4.525, 7.2], [2.323, 1.757, 8.426], [0.026, 3.965, 10.942], [4.622, 4.871, 12.585], [1.748, 6.413, 10.577], [2.502, 4.258, 5.197], [5.231, 5.897, 5.419], [8.923, 7.96, 9.412], [9.472, 4.976, 11.678], [0.892, 1.212, 8.948], [1.892, 6.64, 8.989], [4.68, 7.472, 11.202], [4.86, 9.737, 13.4], [6.396, 6.218, 6.563], [4.69, 5.218, 15.614], [6.425, 4.864, 7.5], [9.197, 1.808, 7.589], [0.521, 7.088, 11.403], [5.918, 7.503, 7.419], [6.14, 3.351, 6.923], [2.119, 2.193, 6.874], [5.834, 2.175, 7.993], [3.036, 2.818, 9.486], [3.899, 4.96, 5.846], [3.088, 7.135, 11.117], [10.445, 3.09, 5.615], [4.702, 3.563, 6.174], [5.182, 6.586, 16.339], [2.983, 1.865, 11.888], [1.388, 4.818, 10.677], [9.188, 7.138, 13.337], [5.297, 6.082, 11.758], [3.988, 2.442, 10.788], [4.812, 3.604, 11.572], [9.297, 0.744, 10.219], [7.493, 2.953, 6.041], [0.465, 5.731, 19.146], [9.474, 9.622, 12.177], [10.208, 8.925, 9.68], [1.238, 1.186, 13.734], [9.209, 6.753, 8.407], [0.376, 6.528, 6.589], [5.028, 0.92, 8.657], [8.558, 2.432, 16.208], [9.854, 1.72, 9.071], [5.696, 10.062, 8.157], [9.309, 6.097, 6.959], [1.32, 4.409, 7.57], [0.143, 2.4, 13.494], [7.332, 10.053, 22.985], [6.849, 0.533, 16.294], [2.079, 2.317, 24.751], [5.583, 3.688, 23.276], [5.128, 5.916, 21.104], [9.23, 3.236, 21.172], [3.834, 6.272, 24.378], [2.022, 8.686, 21.19], [2.082, 3.687, 23.278], [0.509, 2.138, 20.725], [9.082, 8.939, 23.278], [9.154, 1.861, 13.673], [5.585, 5.127, 24.802], [7.17, 2.523, 20.584], [9.255, 9.582, 19.113], [7.331, 7.527, 22.794], [0.334, 6.274, 24.378], [0.329, 7.526, 22.794], [9.082, 7.568, 24.752], [5.496, 8.629, 21.11], [9.291, 4.42, 19.153], [5.584, 10.377, 24.801], [2.152, 4.734, 19.464], [3.258, 10.222, 13.225], [8.902, 6.546, 19.915], [0.082, 0.456, 19.804], [2.079, 7.567, 24.753], [9.312, 8.771, 21.067], [2.081, 8.938, 23.28], [7.334, 6.273, 24.378], [3.827, 7.526, 22.795], [1.151, 6.392, 14.18], [0.332, 1.024, 24.376], [0.332, 10.051, 22.988], [2.042, 10.002, 19.539], [3.588, 6.134, 18.748], [3.591, 8.573, 19.235], [7.434, 10.376, 19.192], [0.328, 2.275, 22.792], [0.586, 3.302, 19.109], [2.812, 7.916, 16.755], [7.487, 1.069, 14.415], [6.939, 6.364, 20.932], [9.082, 10.377, 24.802], [3.826, 2.275, 22.792], [0.358, 7.331, 20.591], [0.334, 4.803, 22.989], [2.083, 10.376, 24.802], [2.176, 3.494, 21.142], [5.58, 2.318, 24.747], [2.085, 6.124, 20.971], [3.74, 7.254, 20.75], [2.085, 5.125, 24.803], [3.833, 1.024, 24.376], [9.08, 2.318, 24.747], [3.833, 4.802, 22.988], [5.58, 7.568, 24.75], [9.083, 3.689, 23.276], [8.428, 5.438, 17.651], [7.333, 1.025, 24.375], [3.832, 10.051, 22.988], [3.893, 0.545, 19.177], [8.505, 2.47, 18.919], [5.582, 8.939, 23.277], [3.948, 2.043, 20.656], [7.328, 2.278, 22.791], [5.447, 3.393, 21.177], [5.53, 9.846, 19.502], [9.084, 5.127, 24.802], [2.21, 0.955, 20.972], [7.333, 4.804, 22.986], [8.539, 8.168, 17.685], [6.691, 8.632, 16.011], [6.052, 0.326, 13.238], [6.626, 7.05, 19.061], [5.556, 2.326, 16.462], [9.382, 0.289, 17.416], [8.312, 9.572, 14.623], [4.107, 7.51, 17.62], [1.857, 0.418, 17.601], [3.319, 3.021, 18.869], [6.191, 2.535, 14.882], [5.015, 8.629, 12.244], [1.888, 5.01, 14.259], [5.06, 3.998, 16.617], [2.583, 9.808, 15.495], [6.26, 2.167, 18.016], [9.572, 8.844, 13.73], [4.033, 1.431, 16.338], [3.056, 5.17, 15.566], [2.744, 1.914, 17.513], [0.358, 2.74, 11.922], [5.256, 8.875, 17.631], [1.84, 2.889, 16.663], [5.744, 1.006, 20.754], [7.427, 4.547, 20.149], [8.149, 1.438, 17.417]]}, "structure_after_r2SCAN": {"cell_angstrom": [10.5, 10.5, 30.0], "elements": "Si O O Si Si O O O O Si O O O Si O Si O Si O O O O Si O Si Si Si Si O O Si O O O Si Si Si Si O O O O Si O O O Si O O O O O O O O Si O O O O O O O O O Si O Si O Si O Si O O O Hf O O Hf O Hf Hf Hf O O Hf Hf O Hf O O O Hf O Hf O O O O O Hf Hf O O Hf O Hf O O O O O O Hf Hf O O Hf O O O O O Hf O Hf O O O Hf O Hf O O O Hf Hf O O Hf O O O O Ca O O V O O V O O O O V O Ca O V O O V O O O O O V", "tags": "0111101011101010110111000111001100110100100001010011111111011110001000012122112121212112222112111121222122111121111221221211222222122112121121211111111111111111111111111", "positions_angstrom": [[6.169, 8.598, 8.578], [1.227, 10.319, 11.435], [9.84, 3.252, 9.626], [10.221, 10.047, 10.889], [9.503, 6.542, 11.821], [3.147, 6.063, 6.819], [2.85, 4.929, 12.939], [7.966, 6.501, 6.076], [5.418, 7.876, 9.852], [7.733, 6.024, 18.538], [0.313, 7.723, 19.203], [3.481, 0.656, 8.239], [8.456, 7.249, 10.806], [1.668, 5.991, 7.509], [0.432, 8.979, 14.461], [1.436, 3.488, 6.21], [4.667, 8.653, 14.849], [2.1, 0.546, 12.614], [7.749, 8.847, 8.77], [0.402, 3.672, 14.316], [5.017, 1.293, 10.25], [5.039, 4.564, 14.203], [9.06, 3.06, 6.556], [9.16, 4.525, 7.2], [2.323, 1.757, 8.426], [-0.026, 3.923, 10.95], [4.471, 4.791, 12.679], [1.731, 6.351, 10.568], [2.502, 4.258, 5.197], [5.231, 5.897, 5.419], [8.912, 7.952, 9.418], [9.421, 4.941, 11.661], [0.892, 1.212, 8.948], [1.892, 6.64, 8.989], [4.675, 7.411, 11.228], [4.729, 9.538, 13.52], [6.396, 6.218, 6.563], [4.424, 4.667, 15.721], [6.425, 4.864, 7.5], [9.197, 1.808, 7.589], [0.516, 7.029, 11.416], [5.918, 7.503, 7.419], [6.14, 3.351, 6.923], [2.119, 2.193, 6.874], [5.834, 2.175, 7.993], [2.992, 2.783, 9.533], [3.899, 4.96, 5.846], [3.102, 7.02, 11.082], [10.445, 3.09, 5.615], [4.702, 3.563, 6.174], [4.974, 5.961, 16.522], [2.992, 1.689, 11.936], [1.34, 4.762, 10.658], [9.158, 7.061, 13.32], [5.224, 6.076, 12.012], [3.927, 2.368, 10.831], [4.661, 3.599, 11.585], [9.304, 0.734, 10.223], [7.493, 2.953, 6.041], [0.142, 4.928, 19.393], [9.383, 9.586, 12.217], [10.189, 8.906, 9.728], [1.116, 1.157, 13.748], [9.209, 6.753, 8.407], [0.376, 6.528, 6.589], [5.028, 0.92, 8.657], [8.549, 1.683, 16.419], [9.854, 1.72, 9.071], [5.696, 10.062, 8.157], [9.309, 6.097, 6.959], [1.32, 4.409, 7.57], [-0.02, 2.314, 13.513], [7.033, 9.202, 23.187], [6.622, 0.037, 16.451], [1.779, 1.467, 24.952], [5.283, 2.838, 23.477], [4.829, 5.091, 21.283], [8.934, 2.423, 21.376], [3.535, 5.422, 24.58], [1.727, 7.873, 21.364], [1.783, 2.837, 23.48], [0.2, 1.332, 20.905], [8.782, 8.088, 23.48], [9.004, 1.739, 13.739], [5.286, 4.276, 25.003], [6.885, 1.751, 20.804], [8.947, 8.754, 19.3], [7.032, 6.676, 22.996], [0.035, 5.423, 24.58], [0.03, 6.675, 22.995], [8.783, 6.718, 24.953], [5.238, 7.784, 21.311], [8.981, 3.648, 19.328], [5.285, 9.527, 25.003], [1.854, 3.941, 19.651], [3.14, 10.107, 13.442], [8.558, 5.81, 20.04], [-0.222, -0.357, 19.975], [1.78, 6.717, 24.955], [9.009, 7.965, 21.256], [1.782, 8.087, 23.481], [7.035, 5.423, 24.579], [3.528, 6.675, 22.996], [1.06, 6.343, 14.402], [0.033, 0.174, 24.578], [0.033, 9.201, 23.189], [1.748, 9.218, 19.705], [3.262, 5.398, 18.894], [3.363, 7.802, 19.438], [7.134, 9.579, 19.318], [0.029, 1.425, 22.993], [0.294, 2.509, 19.293], [2.615, 7.261, 16.914], [7.446, 0.832, 14.638], [6.621, 5.593, 21.107], [8.783, 9.526, 25.003], [3.526, 1.425, 22.994], [0.069, 6.541, 20.788], [0.035, 3.952, 23.19], [1.784, 9.526, 25.004], [1.874, 2.674, 21.328], [5.28, 1.468, 24.949], [1.802, 5.309, 21.16], [3.452, 6.439, 20.937], [1.786, 4.275, 25.005], [3.533, 0.174, 24.578], [8.78, 1.468, 24.949], [3.533, 3.952, 23.19], [5.281, 6.718, 24.951], [8.783, 2.839, 23.477], [8.097, 4.624, 17.825], [7.034, 0.175, 24.576], [3.532, 9.201, 23.19], [3.622, -0.243, 19.397], [8.251, 1.643, 19.14], [5.282, 8.089, 23.479], [3.652, 1.241, 20.855], [7.028, 1.427, 22.993], [5.15, 2.582, 21.38], [5.246, 9.05, 19.718], [8.784, 4.277, 25.003], [1.902, 0.148, 21.142], [7.034, 3.954, 23.187], [8.187, 7.378, 17.827], [6.496, 8.204, 16.15], [5.916, 0.135, 13.536], [6.26, 6.246, 19.212], [5.32, 1.805, 16.679], [9.083, -0.532, 17.6], [8.225, 9.339, 14.734], [3.874, 6.811, 17.81], [1.651, -0.329, 17.76], [3.047, 2.25, 19.065], [6.188, 2.246, 15.257], [4.872, 8.69, 12.157], [1.688, 4.903, 14.286], [4.578, 3.396, 16.721], [2.519, 9.171, 15.627], [6.022, 1.708, 18.194], [9.492, 8.752, 13.756], [3.862, 0.76, 16.538], [2.793, 4.738, 15.612], [2.505, 1.195, 17.668], [0.231, 2.694, 11.947], [5.001, 8.213, 17.788], [1.614, 2.176, 16.803], [5.487, 0.217, 20.924], [7.151, 3.764, 20.357], [7.952, 0.705, 17.595]]}, "run_times": ["melt and quench of 2 cells with the learned potential PET-MAD, 64 runs (169 atoms): 3,159 to 12,857 s each on 4 vCPUs (AMD EPYC, Intel Xeon).", "r²SCAN relaxation, 128 runs (169 atoms): 112 to 1,063 s each on 16 vCPUs (AMD EPYC, Intel Xeon).", "HSE06 single point, 4 runs (169 atoms): 953 to 1,256 s each on 16 vCPUs (AMD EPYC, Intel Xeon)."]}